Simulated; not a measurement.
{"formula": "MoO3", "space_group": "P2_1/c", "property": "relaxed structure and formation energy", "method": {"name": "r²SCAN", "program": "dft", "known_error": "On oxides and halides in our tests, it missed measured formation enthalpies by 0.07 eV per atom and volumes by 1% on average. Its competing phases and elements may have used one too. Put on one zero, their energies agreed within 0.13 meV per atom in nine of ten, but about one magnetic run in fifty ended in another state."}, "notes": ["The hull is built from a list of measured and predicted phases of these elements, in the same method. Most of those were relaxed by a learned potential and then loosely by DFT, which in a few left the potential's cell as it was.", "In our tests the cohesive energies of 22 transition metals missed by 0.4 eV per atom on average, and a compound carries its elements' errors in proportion.", "A label such as Mo1 counts that element's sites, in the structure's order.", "The formation energy is relative to bcc Mo and O₂ molecules.", "The relaxed crystal is itself among the listed phases, one from the Materials Project.", "The gap in r²SCAN is typically 20 to 30% too narrow, by our tests."], "caution": "Some of these results are doubtful; see the notes after them.", "structure": {"cell": {"a": 7.192, "b": 7.62, "c": 10.526, "beta": 131.97}, "sites": [["Mo", "4e", 0.0389, 0.0436, 0.2871], ["Mo", "4e", 0.4589, 0.5349, 0.7083], ["O", "4e", 0.0221, 0.239, 0.7294], ["O", "4e", 0.2073, 0.0139, 0.9976], ["O", "4e", 0.2136, 0.0538, 0.5039], ["O", "4e", 0.284, 0.5351, 0.2835], ["O", "4e", 0.2864, 0.5357, 0.7883], ["O", "4e", 0.4894, 0.739, 0.2071]], "relaxed_in": "r²SCAN", "before_relaxation": {"source": "a calculated one from the Materials Project", "space_group": "P2_1/c", "cell": {"a": 7.184, "b": 7.612, "c": 10.503, "beta": 132.04}, "sites": [["Mo", "4e", 0.0386, 0.0431, 0.2868], ["Mo", "4e", 0.4591, 0.535, 0.7087], ["O", "4e", 0.0245, 0.2395, 0.7303], ["O", "4e", 0.2058, 0.0133, 0.9978], ["O", "4e", 0.2123, 0.0526, 0.5038], ["O", "4e", 0.2856, 0.536, 0.2851], ["O", "4e", 0.2878, 0.5371, 0.7898], ["O", "4e", 0.4906, 0.7394, 0.2072]]}}, "values": {"formation_energy_eV_per_atom": -2.069, "energy_above_hull_meV_per_atom": 0, "cohesive_energy_eV_per_atom": 5.61, "band_gap_eV": 1.95, "gap_is_direct": true, "least_direct_gap_eV": 1.95, "density_g_per_cm3": 4.46, "volume_Å3_per_atom": 13.4, "magnetic_order": "none", "dimensions_of_bonding": 3, "is_polar": false, "nearest_neighbours_Å": {"Mo–O": 1.72}, "neighbours": {"Mo1 and Mo2": "6 O (4 at 1.72 to 1.91 and 2 at 2.18 to 2.28 Å) [MoO₆ octahedron, uneven bonds, angles 77 to 104°]", "O1, O2, O3 and O6": "2 Mo (1 at 1.72 to 1.74 and 1 at 2.18 to 2.28 Å) (151 to 162° apart)", "O4 and O5": "2 Mo at 1.87 to 1.91 Å (153 to 159° apart)"}, "shortest_distances_of_other_pairs_Å": {"Mo–Mo": 3.68}, "lowest_mixture_of_other_formulas": [{"formula": "Mo9O26", "space_group": "P2/c", "share_of_atoms": 0.972, "formation_energy_eV_per_atom": -2.093, "structure_is_from": "the Materials Project"}, {"formula": "O2", "space_group": "C2/m", "share_of_atoms": 0.028, "formation_energy_eV_per_atom": -0.028, "structure_is_from": "the Materials Project"}], "energy_above_that_mixture_meV_per_atom": -33}, "measured": ["Measured on MoO3 (Pnma): band gap 2.9 eV.", "Measured on MoO3 (orthorhombic, Pnma): cohesive energy 2136 kJ/mol (atomization energy at 0 K).", "Measured on MoO3 (rhombic, Pnma): cohesive energy 5.5367 eV per atom (0 K).", "Measured on MoO3 (rhombic, Pnma): density 4.7 g/cm³.", "Measured on MoO3 (orthorhombic, Pnma): density 4.6 g/cm³.", "Measured on MoO3 (Pnma): density 4.69 g/cm³ (298 K).", "Measured on MoO3 (molybdite, Pnma): formation enthalpy -745.2 kJ/mol (298 K).", "Measured on MoO3 (Pnma): formation enthalpy -180 kcal/mol.", "Measured on MoO3 (Pnma): optical gap 3.0 eV (optical absorption).", "Measured on MoO3 (α, orthorhombic, Pnma): optical gap 3.1 eV (powder, 298 K, approximate, UV-Vis diffuse reflectance).", "Measured on MoO3 (orthorhombic alpha-MoO3, Pnma): smallest direct gap 3.2 eV (nanostructure, diffuse reflectance spectroscopy).", "Measured: volume 13.18 Å³/atom (diffraction).", "Measured: volume 13.34 Å³/atom (diffraction)."], "notes_on_the_results": {"notes": ["DFT reaches this structure both by itself and after a learned potential has taken the relaxation's first steps. No distortion of lower symmetry was looked for, except any that an order of spins or orbitals brings, so the crystal may be unstable against one.", "Through its 6 O, each Mo shares corners with 6 Mo (Mo–O–Mo 151 to 162°).", "The strongest bonds, judged by their lengths, form a three-dimensional network, which would be layers without the Mo–O bonds of 2.28 Å or more.", "Another structure of this formula, one built by analogy with a form of WO₃, in space group P-1, is level with the crystal, and has nearly the same volume.", "Another structure of this formula, a measured one (COD 9014987) in space group Pnma, lies 28 meV per atom above the crystal.", "No moments survive from a start with parallel spins.", "The band gap is direct, at Γ."]}, "run_times": {"relaxation_and_ground_state": ["The learned potential PET-MAD, first guess at the structure, which DFT may not use (32 atoms): 29 s on 4 vCPUs (Intel Xeon).", "r²SCAN single point, 2 runs (32 atoms, spin-polarised): 6 s (24 k-points) and 7 s (3×3×3 k-mesh) on 16 vCPUs (AMD EPYC).", "r²SCAN single point (32 atoms, 96 k-points): 59 s on 4 vCPUs (Intel Xeon Platinum 8259CL).", "r²SCAN relaxation (32 atoms, 3×3×3 k-mesh, 11 steps): 51 s on 4 vCPUs (Intel Xeon Platinum 8488C).", "r²SCAN relaxation (32 atoms, 3×3×3 k-mesh, 3 steps): 6 s on 16 vCPUs (AMD EPYC).", "r²SCAN single point with band energies (32 atoms, 24 k-points, bands at 46 k-points): 13 s on 16 vCPUs (AMD EPYC).", "r²SCAN single point with band energies (32 atoms, 24 k-points, bands at 5 k-points): 16 s on 4 vCPUs (AMD EPYC).", "Together these used 19 vCPU-minutes."]}}